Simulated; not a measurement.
{"formula": "MgCoCl4·8H2O", "space_group": "P-1", "property": "band gap", "method": {"name": "HSE06, without phonons or spin–orbit coupling", "program": "dft", "known_error": "In our tests on 44 magnetic insulators of 3d metals, HSE06 missed the measured gap, mostly an edge of absorption, by 0.7 eV on average, and was usually too wide."}, "notes": ["Whether the gap is direct is judged in the zone of the magnetic cell, which is twice as large as the crystal's primitive cell and folds its bands.", "Excitations within a partly filled d shell can absorb light far below this gap.", "The remaining notes are on the crystal's structure and ground state.", "r²SCAN+U+rVV10 can choose the wrong magnetic order, or give one to a crystal that really has none."], "structure": {"cell": {"a": 5.975, "b": 6.265, "c": 8.345, "alpha": 80.91, "beta": 89.91, "gamma": 82.74}, "sites": [["Mg", "1a", 0, 0, 0], ["Co", "1h", 0.5, 0.5, 0.5], ["O", "2i", 0.0989, 0.6793, 0.0967], ["O", "2i", 0.1719, 0.9416, 0.7947], ["O", "2i", 0.2425, 0.7442, 0.4354], ["O", "2i", 0.2904, 0.0951, 0.0883], ["H", "2i", -0.0145, 0.5963, 0.1506], ["H", "2i", 0.0946, 0.7312, 0.4839], ["H", "2i", 0.2386, 0.6375, 0.1598], ["H", "2i", 0.2463, 0.7958, 0.7855], ["H", "2i", 0.2232, 0.0438, 0.707], ["H", "2i", 0.2685, 0.8954, 0.4331], ["H", "2i", 0.2829, 0.1612, 0.1866], ["H", "2i", 0.3708, 0.1869, 0.0093], ["Cl", "2i", 0.2482, 0.2373, 0.4401], ["Cl", "2i", 0.378, 0.4591, 0.7834]], "relaxed_in": "r²SCAN+U+rVV10 (U = 2.3 eV on Co)", "starting_structure": "a measured one from the Crystallography Open Database"}, "values": {"band_gap_eV": 4.87, "gap_type": "direct", "least_direct_gap_eV": 4.87, "sizes_of_the_largest_moments_within_atomic_spheres_μB": {"Co": 2.59}}, "ground_state": {"method": "r²SCAN+U+rVV10", "program": "dft", "energy_above_hull_meV_per_atom": 0, "band_gap_eV": 3.75, "magnetic_order": "antiferromagnetic"}, "notes_on_the_results": {"notes": ["The remaining notes are on the crystal's structure and ground state.", "Its volume ends 6% smaller than in the measured structure from which it began. The calculation leaves out thermal and zero-point expansion."]}, "run_times": {"this_property": ["HSE06 single point with band energies (60 atoms, 8 k-points, bands at 5 k-points, spin-polarised): 78 s on 16 vCPUs (Intel Xeon)."]}}